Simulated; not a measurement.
{"series": "A metal's adatom takes a ligand from the terrace and desorbs (the metal and its face: Nb on Nb(110); the element that it takes: F; its other ligands, which are O atoms: 1; the atoms of that element on the cell's terrace: 9)", "what_changes": "the atoms of that element that it already has", "about": "These values are gathered from the members' own records, and the series may have further members that aren't given here. A pair of members is compared in the methods that have both. The methods disagree on it if two put it in opposite orders, each by more than any stated margin, and it's otherwise too close to tell if one is within that margin. Signs are counted likewise. A percentage is null where the mean size is within the margin. Agreement between methods doesn't show that they're right.", "quantities": [{"quantity": "the barrier to the ligand's uptake, from the lowest earlier minimum, in eV"}, {"quantity": "the reaction energy of the ligand's uptake, to the lowest adsorbed product found, in eV"}, {"quantity": "the desorption energy of the lowest adsorbed product found, in eV"}, {"quantity": "the reaction energy, to the product in the gas, in eV", "methods_and_checks": ["Plane-wave PAW DFT on slabs in the DFT code, with no zero-point terms. A learned potential proposed the structures, r²SCAN+rVV10 converged them, and any other method is a single point on those. This sort of step hasn't been checked against measurements. In a related check of 14 measured bonds of H, O, Cl and I atoms to metals, r²SCAN+rVV10 overbound by a mean 12% (28% in the four with a halogen), where RPBE erred by 5%. RPBE has no dispersion term, so can put a state that dispersion binds, as it does a large adsorbed molecule, far too high. The methods' agreement is therefore also counted without it."], "agreement": {"margin": 0.03, "all methods but RPBE": {"on_each_pair's_order": {"agree": 3, "disagree": 0}}, "all methods": {"on_each_pair's_order": {"agree": 3, "disagree": 0}}, "rev-vdW-DF2 against r²SCAN+rVV10": {"on_each_pair's_order": {"agree": 3, "disagree": 0}, "mean_difference": -0.533, "mean_absolute_difference_as_percent_of_the_mean_size": 12.3}, "RPBE against r²SCAN+rVV10": {"on_each_pair's_order": {"agree": 3, "disagree": 0}, "mean_difference": -2.04, "mean_absolute_difference_as_percent_of_the_mean_size": 46.9}}}]}